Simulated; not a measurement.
{"formula": "NiCr15O24", "space_group": "R3", "property": "plasma frequency and Fermi velocity", "method": {"name": "r²SCAN+U (U = 2.4 eV on Ni and 1 eV on Cr)", "program": "The DFT code and BoltzTraP2 26.3.1", "known_error": "In our tests on 28 metals, its plasma frequencies missed the measured ones by 13% in the median and were mostly too high, most of all in the magnets Fe and FeSn, at 1.7 and 2.6 times the measured."}, "notes": ["BoltzTraP2 interpolated the bands from 274 irreducible k-points. The sums over the Fermi surface are at 300 K, without spin–orbit coupling. The plasma frequency is Drude's, unscreened. All electrons are taken to have one mean free path λ, which isn't calculated. Correlations that make electrons heavier are left out.", "These figures depend on the U, and this method can leave a real Mott insulator metallic.", "These are the figures of the magnetic order that is given, and can change much with that order.", "The remaining notes are on the crystal's structure and ground state.", "r²SCAN+U can choose the wrong magnetic order, or give one to a crystal that really has none."], "caution": "The crystal's structure or ground state is in some doubt; see the notes after the results.", "values": {"plasma_frequency_eV": 0.26, "rms_fermi_velocity_1e5_m_per_s": 0.27, "resistivity_times_mean_free_path_1e-16_ohm_m2": 198, "lowest_plasma_frequency_eV": 0.23, "highest_plasma_frequency_eV": 0.33, "resistivity_times_mean_free_path_along_best_axis_1e-16_ohm_m2": 130, "resistivity_times_mean_free_path_along_worst_axis_1e-16_ohm_m2": 268, "spin_polarisation_of_current_percent": 100}, "structure": {"cell": {"a": 9.925, "c": 13.615}, "sites": [["Ni", "3a", 0, 0, 0.005], ["Cr", "3a", 0, 0, 0.2002], ["Cr", "3a", 0, 0, 0.5073], ["Cr", "3a", 0, 0, 0.7028], ["Cr", "9b", -0.0004, 0.4996, 0.5078], ["Cr", "9b", 0.0005, 0.5001, 0.0076], ["Cr", "9b", 0.002, 0.5013, 0.7027], ["Cr", "9b", 0.1663, 0.8323, 0.5366], ["O", "9b", 0.0029, 0.1567, 0.1071], ["O", "9b", 0.0005, 0.653, 0.1049], ["O", "9b", 0.0015, 0.3475, 0.6054], ["O", "9b", 0.0133, 0.1808, 0.4384], ["O", "9b", 0.0135, 0.8288, 0.938], ["O", "9b", 0.1529, 0.1529, 0.605], ["O", "9b", 0.1672, 0.4862, 0.4387], ["O", "9b", 0.1681, 0.6808, 0.9385]], "relaxed_in": "r²SCAN+U (U = 2.4 eV on Ni and 1 eV on Cr)", "starting_structure": "a calculated one from the Open Quantum Materials Database"}, "ground_state": {"method": "r²SCAN+U", "program": "dft", "energy_above_hull_meV_per_atom": 12, "magnetic_order": "ferrimagnetic"}, "notes_on_the_results": {"notes": ["The plasma frequency is 0.23 eV in the ab plane and 0.33 along c, with a root mean square of 0.26.", "The resistivity times λ is 268 × 10⁻¹⁶ Ω m² in the ab plane and 130 along c, with a harmonic mean of 198.", "The mean plasma frequency is 0.26 eV for the majority spin and 0.00 eV for the minority spin, which add in squares. In these sums the two spins have 0.36 and 0.00 states per eV and atom. With one relaxation time, the current's spin polarisation is 100%, in favour of the majority spin.", "The remaining notes are on the crystal's structure and ground state.", "The ground state's Fermi level lies less than 0.1 eV below a gap of about 2.7 eV, with 1 hole between them for every 40 atoms. A functional without exact exchange, or a high symmetry, can spread out a carrier that the real crystal traps.", "The crystal comes out as a metal with its U, which suits insulators: a U favours moments, and an order of charges or orbitals that would open a gap can be missed."]}, "run_times": {"this_property": ["r²SCAN+U single point with band energies, 7 runs (40 atoms, 250 k-points, spin-polarised): from 92 s (bands at 37 k-points) to 4.5 min (bands at 274 k-points) on 16 vCPUs (AMD EPYC), summing to 21 min.", "BoltzTraP2, band interpolation and Boltzmann transport, 3 runs (40 atoms): from 5 s (19 bands, 112 irreducible k-points) to 6 s (20 bands, 37 irreducible k-points) on 4 vCPUs (Intel Xeon), summing to 16 s.", "Together these used 5.5 vCPU-hours."]}}